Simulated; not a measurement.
{"material": "amorphous B₀.₉Sc₀.₁O₁.₂₉N₀.₁₄ on 4H-SiC", "family": "amorphous insulators on GaN and silicon carbide", "design": {"channel": "4H-SiC", "host": "B", "guest": "Sc", "share": 0.1, "nitrogen": 0.1}, "what": "one periodic stack of amorphous B₀.₉Sc₀.₁O₁.₂₉N₀.₁₄ and 4H-SiC(0001), with two interfaces", "formula": "Sc5B45C120H24N8O75Si120", "method": "Quenched from the melt with the learned potential PET-MAD, and partly relaxed in r²SCAN with the channel's inner planes held. The barriers use this stack's line-up, HSE06 edges for the channel, and dielectric-dependent PBE0 edges for the vibrating glass. The channel is two mirrored halves, whose backs are capped with hydrogen and face each other across a gap.", "check_against_measurements": {"summary": "Barriers for holes were compared with 18 photoemission values from three groups, mostly of simple oxides on GaN. A change of insulator within one group's values was 0.63 eV off, against 1.03 eV for predicting no change, but among the metal oxides alone it was hardly better than predicting no change. Barriers for electrons failed the same check (1.6 eV off, no better than no change), and oxynitrides, the interface's own dipole and the other properties are unchecked.", "properties": {"barrier for holes": {"bar": "missed, with an error in a change of 0.63 eV, where 0.5 was allowed and predicting no change gives 1.03", "least_change_taken_as_resolved": "0.65 eV"}}, "failed": {"barrier for electrons": "an error in a change of 1.63 eV, against a bar of 0.50 and 1.60 for predicting no change"}}, "known_limit": "Against 12 measured cases on GaN and SiC, ten of this method's conduction edges were within about 0.8 eV, as often high as low. MgO's was about 3 eV too low, and that of an oxide of Al and Ti 1.5 eV too high. So a change in the barrier for electrons between insulators was no better than predicting none.", "caveats": ["By our own rule, a cell is partly crystallised if its cations' strongest Bragg peak is over half a perfect crystal's. Glassy ones have 0.15 to 0.4 of it, and some lie between.", "The hybrid's gaps of these glasses can miss those of real films by about 2 eV either way. Silica's is 9.9 eV against a measured 8.9 (Afanas'ev and Stesmans, 2000), and MgO's barriers on GaN are 2.3 eV for holes and 0.1 for electrons, against a measured 1.2 and 2.8 (Supardan and colleagues, 2019)."], "quench_ps": 13.8, "partly_crystallised": false, "strongest_bragg_peak_of_the_cations": 0.125, "barriers_ev": {"electrons": 3.552, "holes": 2.016}, "r2scan_gap_at_one_k_point_ev": 2.375, "largest_force_left_ev_angstrom": 0.73, "structure_from_learned_potential": {"lattice_angstrom": [[9.228, 5.328, 0.0], [-9.228, 5.328, 0.0], [0.0, 0.0, 45.636]], "sites_fractional": [["Si", 0.0053, 0.4963, 0.5984], ["Si", 0.1544, 0.8233, 0.6017], ["Si", 0.998, 0.0006, 0.6015], ["Si", 0.163, 0.333, 0.5994], ["Si", 0.334, 0.6639, 0.5988], ["Si", 0.3361, 0.163, 0.6021], ["Si", 0.4923, 0.4997, 0.5998], ["Si", 0.6626, 0.8321, 0.6008], ["Si", 0.4951, 0.001, 0.6002], ["Si", 0.6724, 0.3429, 0.6018], ["Si", 0.8311, 0.6716, 0.5978], ["Si", 0.8276, 0.1647, 0.5998], ["C", 0.1678, 0.6669, 0.5864], ["C", 0.3249, 0.9932, 0.5875], ["C", 0.1688, 0.1666, 0.5887], ["C", 0.3284, 0.497, 0.5847], ["C", 0.4991, 0.8357, 0.5869], ["C", 0.5004, 0.3343, 0.5882], ["C", 0.6615, 0.6657, 0.5864], ["C", 0.8308, 0.9987, 0.5874], ["C", 0.6632, 0.1701, 0.5873], ["C", 0.8382, 0.5044, 0.5869], ["C", 0.9992, 0.8364, 0.5861], ["C", 0.9955, 0.3271, 0.585], ["Si", 0.1671, 0.6673, 0.5451], ["Si", 0.331, 0.9981, 0.5458], ["Si", 0.1674, 0.1665, 0.546], ["Si", 0.3322, 0.4991, 0.5444], ["Si", 0.5, 0.8341, 0.5453], ["Si", 0.5, 0.3332, 0.546], ["Si", 0.6654, 0.6666, 0.545], ["Si", 0.8329, 0.9996, 0.5456], ["Si", 0.666, 0.1678, 0.5456], ["Si", 0.8339, 0.5002, 0.5452], ["Si", 0.0007, 0.8346, 0.545], ["Si", 0.999, 0.3319, 0.5445], ["C", 0.1667, 0.5, 0.5316], ["C", 0.3333, 0.8333, 0.5316], ["C", 0.1667, 1.0, 0.5316], ["C", 0.3333, 0.3333, 0.5316], ["C", 0.5, 0.6667, 0.5316], ["C", 0.5, 0.1667, 0.5316], ["C", 0.6667, 0.5, 0.5316], ["C", 0.8333, 0.8333, 0.5316], ["C", 0.6667, 1.0, 0.5316], ["C", 0.8333, 0.3333, 0.5316], ["C", 0.0, 0.6667, 0.5316], ["C", 0.0, 0.1667, 0.5316], ["Si", 0.1667, 0.5, 0.4901], ["Si", 0.3333, 0.8333, 0.4901], ["Si", 0.1667, 1.0, 0.4901], ["Si", 0.3333, 0.3333, 0.4901], ["Si", 0.5, 0.6667, 0.4901], ["Si", 0.5, 0.1667, 0.4901], ["Si", 0.6667, 0.5, 0.4901], ["Si", 0.8333, 0.8333, 0.4901], ["Si", 0.6667, 1.0, 0.4901], ["Si", 0.8333, 0.3333, 0.4901], ["Si", 0.0, 0.6667, 0.4901], ["Si", 0.0, 0.1667, 0.4901], ["C", 0.1667, 0.6667, 0.4763], ["C", 0.3333, 0.0, 0.4763], ["C", 0.1667, 0.1667, 0.4763], ["C", 0.3333, 0.5, 0.4763], ["C", 0.5, 0.8333, 0.4763], ["C", 0.5, 0.3333, 0.4763], ["C", 0.6667, 0.6667, 0.4763], ["C", 0.8333, 0.0, 0.4763], ["C", 0.6667, 0.1667, 0.4763], ["C", 0.8333, 0.5, 0.4763], ["C", 0.0, 0.8333, 0.4763], ["C", 0.0, 0.3333, 0.4763], ["Si", 0.1667, 0.6667, 0.435], ["Si", 0.3333, 0.0, 0.435], ["Si", 0.1667, 0.1667, 0.435], ["Si", 0.3333, 0.5, 0.435], ["Si", 0.5, 0.8333, 0.435], ["Si", 0.5, 0.3333, 0.435], ["Si", 0.6667, 0.6667, 0.435], ["Si", 0.8333, 0.0, 0.435], ["Si", 0.6667, 0.1667, 0.435], ["Si", 0.8333, 0.5, 0.435], ["Si", 0.0, 0.8333, 0.435], ["Si", 0.0, 0.3333, 0.435], ["C", 1.0, 0.5, 0.4213], ["C", 0.1667, 0.8333, 0.4213], ["C", 0.0, 0.0, 0.4213], ["C", 0.1667, 0.3333, 0.4213], ["C", 0.3333, 0.6667, 0.4213], ["C", 0.3333, 0.1667, 0.4213], ["C", 0.5, 0.5, 0.4213], ["C", 0.6667, 0.8333, 0.4213], ["C", 0.5, 1.0, 0.4213], ["C", 0.6667, 0.3333, 0.4213], ["C", 0.8333, 0.6667, 0.4213], ["C", 0.8333, 0.1667, 0.4213], ["Si", 1.0, 0.5, 0.3798], ["Si", 0.1667, 0.8333, 0.3798], ["Si", 0.0, 0.0, 0.3798], ["Si", 0.1667, 0.3333, 0.3798], ["Si", 0.3333, 0.6667, 0.3798], ["Si", 0.3333, 0.1667, 0.3798], ["Si", 0.5, 0.5, 0.3798], ["Si", 0.6667, 0.8333, 0.3798], ["Si", 0.5, 1.0, 0.3798], ["Si", 0.6667, 0.3333, 0.3798], ["Si", 0.8333, 0.6667, 0.3798], ["Si", 0.8333, 0.1667, 0.3798], ["C", 0.1667, 0.6667, 0.366], ["C", 0.3333, 0.0, 0.366], ["C", 0.1667, 0.1667, 0.366], ["C", 0.3333, 0.5, 0.366], ["C", 0.5, 0.8333, 0.366], ["C", 0.5, 0.3333, 0.366], ["C", 0.6667, 0.6667, 0.366], ["C", 0.8333, 0.0, 0.366], ["C", 0.6667, 0.1667, 0.366], ["C", 0.8333, 0.5, 0.366], ["C", 0.0, 0.8333, 0.366], ["C", 0.0, 0.3333, 0.366], ["H", 0.1667, 0.6667, 0.3425], ["H", 0.3333, 0.0, 0.3425], ["H", 0.1667, 0.1667, 0.3425], ["H", 0.3333, 0.5, 0.3425], ["H", 0.5, 0.8333, 0.3425], ["H", 0.5, 0.3333, 0.3425], ["H", 0.6667, 0.6667, 0.3425], ["H", 0.8333, 0.0, 0.3425], ["H", 0.6667, 0.1667, 0.3425], ["H", 0.8333, 0.5, 0.3425], ["H", 0.0, 0.8333, 0.3425], ["H", 0.0, 0.3333, 0.3425], ["Si", 0.9952, 0.5038, 0.0009], ["Si", 0.173, 0.8359, 0.001], ["Si", 0.0013, 0.9976, 0.002], ["Si", 0.1644, 0.3335, 0.0016], ["Si", 0.3284, 0.662, 0.0012], ["Si", 0.3318, 0.1673, 0.9992], ["Si", 0.5074, 0.5073, 0.9968], ["Si", 0.6635, 0.8405, 0.0012], ["Si", 0.4969, 0.9956, 0.0009], ["Si", 0.6722, 0.3373, 0.9997], ["Si", 0.8317, 0.6759, 0.0003], ["Si", 0.8432, 0.172, 0.9995], ["C", 0.1639, 0.6661, 0.0145], ["C", 0.3357, 0.0043, 0.0142], ["C", 0.1665, 0.167, 0.014], ["C", 0.3364, 0.4977, 0.0128], ["C", 0.4957, 0.8307, 0.0153], ["C", 0.5019, 0.3357, 0.0113], ["C", 0.665, 0.6719, 0.0137], ["C", 0.8355, 0.0026, 0.0139], ["C", 0.6696, 0.1661, 0.0119], ["C", 0.8314, 0.5062, 0.0141], ["C", 0.0038, 0.8329, 0.0143], ["C", 0.0007, 0.339, 0.0147], ["Si", 0.1658, 0.6664, 0.0556], ["Si", 0.3339, 0.001, 0.0554], ["Si", 0.1669, 0.1667, 0.0554], ["Si", 0.3348, 0.4997, 0.0548], ["Si", 0.4991, 0.8326, 0.0558], ["Si", 0.5003, 0.3341, 0.0542], ["Si", 0.6656, 0.667, 0.055], ["Si", 0.8335, 0.0006, 0.0554], ["Si", 0.6674, 0.1665, 0.0545], ["Si", 0.833, 0.5015, 0.0553], ["Si", 0.0006, 0.8326, 0.0555], ["Si", 0.9999, 0.3344, 0.0557], ["C", 0.1667, 0.5, 0.0688], ["C", 0.3333, 0.8333, 0.0688], ["C", 0.1667, 1.0, 0.0688], ["C", 0.3333, 0.3333, 0.0688], ["C", 0.5, 0.6667, 0.0688], ["C", 0.5, 0.1667, 0.0688], ["C", 0.6667, 0.5, 0.0688], ["C", 0.8333, 0.8333, 0.0688], ["C", 0.6667, 1.0, 0.0688], ["C", 0.8333, 0.3333, 0.0688], ["C", 0.0, 0.6667, 0.0688], ["C", 0.0, 0.1667, 0.0688], ["Si", 0.1667, 0.5, 0.1103], ["Si", 0.3333, 0.8333, 0.1103], ["Si", 0.1667, 1.0, 0.1103], ["Si", 0.3333, 0.3333, 0.1103], ["Si", 0.5, 0.6667, 0.1103], ["Si", 0.5, 0.1667, 0.1103], ["Si", 0.6667, 0.5, 0.1103], ["Si", 0.8333, 0.8333, 0.1103], ["Si", 0.6667, 1.0, 0.1103], ["Si", 0.8333, 0.3333, 0.1103], ["Si", 0.0, 0.6667, 0.1103], ["Si", 0.0, 0.1667, 0.1103], ["C", 0.1667, 0.6667, 0.1242], ["C", 0.3333, 0.0, 0.1242], ["C", 0.1667, 0.1667, 0.1242], ["C", 0.3333, 0.5, 0.1242], ["C", 0.5, 0.8333, 0.1242], ["C", 0.5, 0.3333, 0.1242], ["C", 0.6667, 0.6667, 0.1242], ["C", 0.8333, 0.0, 0.1242], ["C", 0.6667, 0.1667, 0.1242], ["C", 0.8333, 0.5, 0.1242], ["C", 0.0, 0.8333, 0.1242], ["C", 0.0, 0.3333, 0.1242], ["Si", 0.1667, 0.6667, 0.1655], ["Si", 0.3333, 0.0, 0.1655], ["Si", 0.1667, 0.1667, 0.1655], ["Si", 0.3333, 0.5, 0.1655], ["Si", 0.5, 0.8333, 0.1655], ["Si", 0.5, 0.3333, 0.1655], ["Si", 0.6667, 0.6667, 0.1655], ["Si", 0.8333, 0.0, 0.1655], ["Si", 0.6667, 0.1667, 0.1655], ["Si", 0.8333, 0.5, 0.1655], ["Si", 0.0, 0.8333, 0.1655], ["Si", 0.0, 0.3333, 0.1655], ["C", 1.0, 0.5, 0.1792], ["C", 0.1667, 0.8333, 0.1792], ["C", 0.0, 0.0, 0.1792], ["C", 0.1667, 0.3333, 0.1792], ["C", 0.3333, 0.6667, 0.1792], ["C", 0.3333, 0.1667, 0.1792], ["C", 0.5, 0.5, 0.1792], ["C", 0.6667, 0.8333, 0.1792], ["C", 0.5, 1.0, 0.1792], ["C", 0.6667, 0.3333, 0.1792], ["C", 0.8333, 0.6667, 0.1792], ["C", 0.8333, 0.1667, 0.1792], ["Si", 1.0, 0.5, 0.2207], ["Si", 0.1667, 0.8333, 0.2207], ["Si", 0.0, 0.0, 0.2207], ["Si", 0.1667, 0.3333, 0.2207], ["Si", 0.3333, 0.6667, 0.2207], ["Si", 0.3333, 0.1667, 0.2207], ["Si", 0.5, 0.5, 0.2207], ["Si", 0.6667, 0.8333, 0.2207], ["Si", 0.5, 1.0, 0.2207], ["Si", 0.6667, 0.3333, 0.2207], ["Si", 0.8333, 0.6667, 0.2207], ["Si", 0.8333, 0.1667, 0.2207], ["C", 0.1667, 0.6667, 0.2345], ["C", 0.3333, 0.0, 0.2345], ["C", 0.1667, 0.1667, 0.2345], ["C", 0.3333, 0.5, 0.2345], ["C", 0.5, 0.8333, 0.2345], ["C", 0.5, 0.3333, 0.2345], ["C", 0.6667, 0.6667, 0.2345], ["C", 0.8333, 0.0, 0.2345], ["C", 0.6667, 0.1667, 0.2345], ["C", 0.8333, 0.5, 0.2345], ["C", 0.0, 0.8333, 0.2345], ["C", 0.0, 0.3333, 0.2345], ["H", 0.1667, 0.6667, 0.258], ["H", 0.3333, 0.0, 0.258], ["H", 0.1667, 0.1667, 0.258], ["H", 0.3333, 0.5, 0.258], ["H", 0.5, 0.8333, 0.258], ["H", 0.5, 0.3333, 0.258], ["H", 0.6667, 0.6667, 0.258], ["H", 0.8333, 0.0, 0.258], ["H", 0.6667, 0.1667, 0.258], ["H", 0.8333, 0.5, 0.258], ["H", 0.0, 0.8333, 0.258], ["H", 0.0, 0.3333, 0.258], ["O", 0.3707, 0.3268, 0.9262], ["O", 0.1436, 0.3237, 0.9657], ["O", 0.5294, 0.6177, 0.7684], ["O", 0.2792, 0.9718, 0.7938], ["N", 0.1027, 0.774, 0.64], ["O", 0.9982, 0.0015, 0.6371], ["O", 0.2469, 0.6342, 0.797], ["B", 0.74, 0.4669, 0.6611], ["B", 0.6822, 0.6326, 0.9465], ["O", 0.5133, 0.4087, 0.7915], ["B", 0.5725, 0.9101, 0.9502], ["O", 0.3173, 0.8129, 0.9238], ["B", 0.7985, 0.7837, 0.9037], ["O", 0.0813, 0.8114, 0.819], ["O", 0.5564, 0.0228, 0.7166], ["O", 0.0805, 0.6579, 0.7411], ["B", 0.2255, 0.5413, 0.8179], ["O", 0.571, 0.9002, 0.9202], ["O", 0.1341, 0.1016, 0.8314], ["B", 0.2052, 0.4042, 0.8469], ["B", 0.8576, 0.4604, 0.7976], ["B", 0.5539, 0.5494, 0.7912], ["B", 0.3948, 0.5677, 0.6486], ["B", 0.6298, 0.4824, 0.7088], ["O", 0.6435, 0.8191, 0.6361], ["Sc", 0.6276, 0.3487, 0.7671], ["O", 0.9261, 0.6777, 0.8716], ["B", 0.0553, 0.3825, 0.6472], ["O", 0.9157, 0.184, 0.7702], ["O", 0.3804, 0.884, 0.7557], ["O", 0.692, 0.3683, 0.6375], ["O", 0.8905, 0.5606, 0.6658], ["O", 0.9239, 0.9733, 0.7311], ["O", 0.8119, 0.9295, 0.6744], ["B", 0.3082, 0.846, 0.8636], ["B", 0.8348, 0.4211, 0.9495], ["B", 0.2886, 0.192, 0.9366], ["B", 0.7219, 0.7945, 0.8112], ["B", 0.9218, 0.8518, 0.9506], ["O", 0.6891, 0.6652, 0.9168], ["O", 0.8976, 0.3744, 0.8731], ["O", 0.1825, 0.0899, 0.9181], ["Sc", 0.8701, 0.6586, 0.8276], ["N", 0.1148, 0.4664, 0.8415], ["O", 0.8678, 0.8523, 0.809], ["B", 0.2242, 0.8692, 0.8165], ["B", 0.4552, 0.6627, 0.6967], ["O", 0.0362, 0.3445, 0.9239], ["B", 0.9501, 0.864, 0.7331], ["N", 0.821, 0.7086, 0.9628], ["N", 0.9315, 0.8773, 0.9193], ["O", 0.4684, 0.5085, 0.635], ["O", 0.2637, 0.7834, 0.6841], ["B", 0.0504, 0.6966, 0.8823], ["B", 0.5881, 0.1078, 0.6924], ["B", 0.9522, 0.0028, 0.6649], ["O", 0.7617, 0.1386, 0.8115], ["O", 0.9985, 0.9761, 0.9665], ["N", 0.5395, 0.5337, 0.9586], ["O", 0.7749, 0.8345, 0.8773], ["B", 0.0503, 0.0053, 0.9073], ["N", 0.5002, 0.1223, 0.7624], ["O", 0.373, 0.5517, 0.678], ["O", 0.6435, 0.4716, 0.6787], ["B", 0.8336, 0.2169, 0.7874], ["O", 0.0305, 0.4811, 0.6331], ["B", 0.946, 0.676, 0.6476], ["O", 0.4837, 0.1294, 0.6795], ["O", 0.8174, 0.3346, 0.7804], ["O", 0.342, 0.646, 0.6342], ["B", 0.9701, 0.4371, 0.8467], ["O", 0.0494, 0.0834, 0.6862], ["B", 0.9249, 0.4477, 0.8983], ["O", 0.9716, 0.3165, 0.6712], ["B", 0.442, 0.8606, 0.907], ["B", 0.3285, 0.867, 0.9522], ["B", 0.9984, 0.0946, 0.7134], ["O", 0.9339, 0.7507, 0.7159], ["O", 0.6438, 0.6448, 0.8141], ["O", 0.3121, 0.1514, 0.9636], ["O", 0.7057, 0.3553, 0.9644], ["O", 0.1113, 0.4183, 0.7563], ["O", 0.4301, 0.8631, 0.8777], ["B", 0.8685, 0.968, 0.8675], ["B", 0.491, 0.0154, 0.7418], ["O", 0.6583, 0.8711, 0.9654], ["B", 0.018, 0.7331, 0.7382], ["O", 0.8243, 0.4109, 0.9201], ["O", 0.9707, 0.4951, 0.9642], ["O", 0.6643, 0.8835, 0.8146], ["O", 0.7266, 0.1682, 0.6828], ["B", 0.1238, 0.1554, 0.8561], ["O", 0.3253, 0.8684, 0.8344], ["O", 0.0172, 0.0419, 0.8785], ["O", 0.3748, 0.5451, 0.92], ["O", 0.8438, 0.0488, 0.8485], ["O", 0.8405, 0.6917, 0.6333], ["O", 0.183, 0.8182, 0.8771], ["O", 0.3136, 0.4789, 0.8264], ["O", 0.3046, 0.6494, 0.9665], ["O", 0.8142, 0.1577, 0.6354], ["B", 0.2897, 0.2924, 0.758], ["O", 0.2006, 0.1739, 0.7697], ["O", 0.0306, 0.225, 0.7234], ["O", 0.8798, 0.1917, 0.9636], ["O", 0.813, 0.5481, 0.7853], ["O", 0.5852, 0.5759, 0.7182], ["O", 0.055, 0.5883, 0.9001], ["O", 0.5698, 0.79, 0.6866], ["B", 0.4439, 0.1013, 0.651], ["Sc", 0.2023, 0.5529, 0.93], ["B", 0.673, 0.843, 0.6654], ["B", 0.8341, 0.2152, 0.6632], ["B", 0.3835, 0.9954, 0.7738], ["B", 0.0208, 0.2816, 0.7499], ["O", 0.3655, 0.3985, 0.7413], ["N", 0.4752, 0.9544, 0.9637], ["B", 0.0138, 0.2812, 0.95], ["B", 0.4808, 0.5603, 0.7396], ["O", 0.3605, 0.1513, 0.6378], ["O", 0.2009, 0.842, 0.9651], ["Sc", 0.078, 0.985, 0.795], ["O", 0.6528, 0.397, 0.7266], ["O", 0.1473, 0.3402, 0.6355], ["O", 0.1799, 0.2923, 0.8654], ["O", 0.4121, 0.6415, 0.7264], ["B", 0.4254, 0.4699, 0.9343], ["B", 0.1921, 0.7769, 0.6627], ["N", 0.9033, 0.4842, 0.8265], ["B", 0.7535, 0.0207, 0.8245], ["O", 0.0268, 0.8502, 0.7571], ["O", 0.4872, 0.0156, 0.636], ["Sc", 0.2414, 0.6302, 0.7535]]}, "structure_after_r2scan": {"lattice_angstrom": [[9.228, 5.328, 0.0], [-9.228, 5.328, 0.0], [0.0, 0.0, 45.636]], "sites_fractional": [["Si", 0.0057, 0.4949, 0.5986], ["Si", 0.1541, 0.8221, 0.6016], ["Si", 0.9983, 0.9992, 0.6008], ["Si", 0.1638, 0.3318, 0.5993], ["Si", 0.3346, 0.6628, 0.599], ["Si", 0.3363, 0.1626, 0.6019], ["Si", 0.4934, 0.4985, 0.5994], ["Si", 0.6642, 0.8316, 0.6013], ["Si", 0.4954, 0.9999, 0.6002], ["Si", 0.6726, 0.3402, 0.6013], ["Si", 0.8308, 0.6699, 0.598], ["Si", 0.8281, 0.1629, 0.5998], ["C", 0.1683, 0.6657, 0.5865], ["C", 0.3251, 0.9925, 0.5873], ["C", 0.169, 0.1658, 0.5884], ["C", 0.329, 0.4961, 0.5846], ["C", 0.5, 0.8347, 0.5872], ["C", 0.501, 0.3333, 0.5879], ["C", 0.6621, 0.6651, 0.5864], ["C", 0.8311, 0.9976, 0.5871], ["C", 0.6639, 0.1681, 0.5871], ["C", 0.8385, 0.5032, 0.5868], ["C", 0.9986, 0.8346, 0.5859], ["C", 0.9956, 0.3259, 0.585], ["Si", 0.1674, 0.6671, 0.5452], ["Si", 0.3308, 0.9978, 0.5458], ["Si", 0.1676, 0.1665, 0.546], ["Si", 0.3322, 0.4989, 0.5445], ["Si", 0.5002, 0.8339, 0.5456], ["Si", 0.5, 0.3331, 0.5459], ["Si", 0.6657, 0.6666, 0.5452], ["Si", 0.8328, 0.9993, 0.5456], ["Si", 0.6662, 0.1673, 0.5456], ["Si", 0.8343, 0.5001, 0.5453], ["Si", 0.0007, 0.8342, 0.5451], ["Si", 0.999, 0.3316, 0.5446], ["C", 0.1667, 0.5, 0.5316], ["C", 0.3333, 0.8333, 0.5316], ["C", 0.1667, 1.0, 0.5316], ["C", 0.3333, 0.3333, 0.5316], ["C", 0.5, 0.6667, 0.5316], ["C", 0.5, 0.1667, 0.5316], ["C", 0.6667, 0.5, 0.5316], ["C", 0.8333, 0.8333, 0.5316], ["C", 0.6667, 1.0, 0.5316], ["C", 0.8333, 0.3333, 0.5316], ["C", 0.0, 0.6667, 0.5316], ["C", 0.0, 0.1667, 0.5316], ["Si", 0.1667, 0.5, 0.4901], ["Si", 0.3333, 0.8333, 0.4901], ["Si", 0.1667, 1.0, 0.4901], ["Si", 0.3333, 0.3333, 0.4901], ["Si", 0.5, 0.6667, 0.4901], ["Si", 0.5, 0.1667, 0.4901], ["Si", 0.6667, 0.5, 0.4901], ["Si", 0.8333, 0.8333, 0.4901], ["Si", 0.6667, 1.0, 0.4901], ["Si", 0.8333, 0.3333, 0.4901], ["Si", 0.0, 0.6667, 0.4901], ["Si", 0.0, 0.1667, 0.4901], ["C", 0.1667, 0.6667, 0.4763], ["C", 0.3333, 0.0, 0.4763], ["C", 0.1667, 0.1667, 0.4763], ["C", 0.3333, 0.5, 0.4763], ["C", 0.5, 0.8333, 0.4763], ["C", 0.5, 0.3333, 0.4763], ["C", 0.6667, 0.6667, 0.4763], ["C", 0.8333, 0.0, 0.4763], ["C", 0.6667, 0.1667, 0.4763], ["C", 0.8333, 0.5, 0.4763], ["C", 0.0, 0.8333, 0.4763], ["C", 0.0, 0.3333, 0.4763], ["Si", 0.1667, 0.6667, 0.435], ["Si", 0.3333, 0.0, 0.435], ["Si", 0.1667, 0.1667, 0.435], ["Si", 0.3333, 0.5, 0.435], ["Si", 0.5, 0.8333, 0.435], ["Si", 0.5, 0.3333, 0.435], ["Si", 0.6667, 0.6667, 0.435], ["Si", 0.8333, 0.0, 0.435], ["Si", 0.6667, 0.1667, 0.435], ["Si", 0.8333, 0.5, 0.435], ["Si", 0.0, 0.8333, 0.435], ["Si", 0.0, 0.3333, 0.435], ["C", 1.0, 0.5, 0.4213], ["C", 0.1667, 0.8333, 0.4213], ["C", 0.0, 0.0, 0.4213], ["C", 0.1667, 0.3333, 0.4213], ["C", 0.3333, 0.6667, 0.4213], ["C", 0.3333, 0.1667, 0.4213], ["C", 0.5, 0.5, 0.4213], ["C", 0.6667, 0.8333, 0.4213], ["C", 0.5, 1.0, 0.4213], ["C", 0.6667, 0.3333, 0.4213], ["C", 0.8333, 0.6667, 0.4213], ["C", 0.8333, 0.1667, 0.4213], ["Si", 1.0, 0.5, 0.3798], ["Si", 0.1667, 0.8333, 0.3798], ["Si", 0.0, 0.0, 0.3798], ["Si", 0.1667, 0.3333, 0.3798], ["Si", 0.3333, 0.6667, 0.3798], ["Si", 0.3333, 0.1667, 0.3798], ["Si", 0.5, 0.5, 0.3798], ["Si", 0.6667, 0.8333, 0.3798], ["Si", 0.5, 1.0, 0.3798], ["Si", 0.6667, 0.3333, 0.3798], ["Si", 0.8333, 0.6667, 0.3798], ["Si", 0.8333, 0.1667, 0.3798], ["C", 0.1667, 0.6667, 0.366], ["C", 0.3333, 0.0, 0.366], ["C", 0.1667, 0.1667, 0.366], ["C", 0.3333, 0.5, 0.366], ["C", 0.5, 0.8333, 0.366], ["C", 0.5, 0.3333, 0.366], ["C", 0.6667, 0.6667, 0.366], ["C", 0.8333, 0.0, 0.366], ["C", 0.6667, 0.1667, 0.366], ["C", 0.8333, 0.5, 0.366], ["C", 0.0, 0.8333, 0.366], ["C", 0.0, 0.3333, 0.366], ["H", 0.1667, 0.6667, 0.3425], ["H", 0.3333, 0.0, 0.3425], ["H", 0.1667, 0.1667, 0.3425], ["H", 0.3333, 0.5, 0.3425], ["H", 0.5, 0.8333, 0.3425], ["H", 0.5, 0.3333, 0.3425], ["H", 0.6667, 0.6667, 0.3425], ["H", 0.8333, 0.0, 0.3425], ["H", 0.6667, 0.1667, 0.3425], ["H", 0.8333, 0.5, 0.3425], ["H", 0.0, 0.8333, 0.3425], ["H", 0.0, 0.3333, 0.3425], ["Si", 0.9954, 0.5024, 0.0007], ["Si", 0.1741, 0.8359, 0.0007], ["Si", 0.0016, 0.9971, 0.0016], ["Si", 0.1644, 0.3342, 0.0009], ["Si", 0.3304, 0.6632, 0.0013], ["Si", 0.3328, 0.167, 0.9994], ["Si", 0.5085, 0.5064, 0.9969], ["Si", 0.6648, 0.8406, 0.0015], ["Si", 0.4983, 0.9964, 0.0011], ["Si", 0.6726, 0.3373, 0.9994], ["Si", 0.8326, 0.6751, 0.0004], ["Si", 0.843, 0.1709, 0.9996], ["C", 0.1645, 0.6658, 0.0143], ["C", 0.3362, 0.0043, 0.0143], ["C", 0.1668, 0.1678, 0.0134], ["C", 0.3365, 0.4975, 0.0127], ["C", 0.4969, 0.8313, 0.0156], ["C", 0.5026, 0.3351, 0.0115], ["C", 0.6656, 0.6717, 0.0139], ["C", 0.837, 0.0028, 0.0141], ["C", 0.6705, 0.1667, 0.012], ["C", 0.8321, 0.5057, 0.0142], ["C", 0.005, 0.8333, 0.0142], ["C", 0.0011, 0.3381, 0.0147], ["Si", 0.1656, 0.6662, 0.0554], ["Si", 0.3339, 0.0008, 0.0554], ["Si", 0.1668, 0.1669, 0.0551], ["Si", 0.3347, 0.4993, 0.0546], ["Si", 0.4992, 0.8324, 0.0559], ["Si", 0.5005, 0.3338, 0.0542], ["Si", 0.6655, 0.6669, 0.0551], ["Si", 0.8339, 0.0007, 0.0554], ["Si", 0.6675, 0.1665, 0.0545], ["Si", 0.8332, 0.5015, 0.0553], ["Si", 0.0009, 0.8325, 0.0554], ["Si", 0.0, 0.3342, 0.0555], ["C", 0.1667, 0.5, 0.0688], ["C", 0.3333, 0.8333, 0.0688], ["C", 0.1667, 1.0, 0.0688], ["C", 0.3333, 0.3333, 0.0688], ["C", 0.5, 0.6667, 0.0688], ["C", 0.5, 0.1667, 0.0688], ["C", 0.6667, 0.5, 0.0688], ["C", 0.8333, 0.8333, 0.0688], ["C", 0.6667, 1.0, 0.0688], ["C", 0.8333, 0.3333, 0.0688], ["C", 0.0, 0.6667, 0.0688], ["C", 0.0, 0.1667, 0.0688], ["Si", 0.1667, 0.5, 0.1103], ["Si", 0.3333, 0.8333, 0.1103], ["Si", 0.1667, 1.0, 0.1103], ["Si", 0.3333, 0.3333, 0.1103], ["Si", 0.5, 0.6667, 0.1103], ["Si", 0.5, 0.1667, 0.1103], ["Si", 0.6667, 0.5, 0.1103], ["Si", 0.8333, 0.8333, 0.1103], ["Si", 0.6667, 1.0, 0.1103], ["Si", 0.8333, 0.3333, 0.1103], ["Si", 0.0, 0.6667, 0.1103], ["Si", 0.0, 0.1667, 0.1103], ["C", 0.1667, 0.6667, 0.1242], ["C", 0.3333, 0.0, 0.1242], ["C", 0.1667, 0.1667, 0.1242], ["C", 0.3333, 0.5, 0.1242], ["C", 0.5, 0.8333, 0.1242], ["C", 0.5, 0.3333, 0.1242], ["C", 0.6667, 0.6667, 0.1242], ["C", 0.8333, 0.0, 0.1242], ["C", 0.6667, 0.1667, 0.1242], ["C", 0.8333, 0.5, 0.1242], ["C", 0.0, 0.8333, 0.1242], ["C", 0.0, 0.3333, 0.1242], ["Si", 0.1667, 0.6667, 0.1655], ["Si", 0.3333, 0.0, 0.1655], ["Si", 0.1667, 0.1667, 0.1655], ["Si", 0.3333, 0.5, 0.1655], ["Si", 0.5, 0.8333, 0.1655], ["Si", 0.5, 0.3333, 0.1655], ["Si", 0.6667, 0.6667, 0.1655], ["Si", 0.8333, 0.0, 0.1655], ["Si", 0.6667, 0.1667, 0.1655], ["Si", 0.8333, 0.5, 0.1655], ["Si", 0.0, 0.8333, 0.1655], ["Si", 0.0, 0.3333, 0.1655], ["C", 1.0, 0.5, 0.1792], ["C", 0.1667, 0.8333, 0.1792], ["C", 0.0, 0.0, 0.1792], ["C", 0.1667, 0.3333, 0.1792], ["C", 0.3333, 0.6667, 0.1792], ["C", 0.3333, 0.1667, 0.1792], ["C", 0.5, 0.5, 0.1792], ["C", 0.6667, 0.8333, 0.1792], ["C", 0.5, 1.0, 0.1792], ["C", 0.6667, 0.3333, 0.1792], ["C", 0.8333, 0.6667, 0.1792], ["C", 0.8333, 0.1667, 0.1792], ["Si", 1.0, 0.5, 0.2207], ["Si", 0.1667, 0.8333, 0.2207], ["Si", 0.0, 0.0, 0.2207], ["Si", 0.1667, 0.3333, 0.2207], ["Si", 0.3333, 0.6667, 0.2207], ["Si", 0.3333, 0.1667, 0.2207], ["Si", 0.5, 0.5, 0.2207], ["Si", 0.6667, 0.8333, 0.2207], ["Si", 0.5, 1.0, 0.2207], ["Si", 0.6667, 0.3333, 0.2207], ["Si", 0.8333, 0.6667, 0.2207], ["Si", 0.8333, 0.1667, 0.2207], ["C", 0.1667, 0.6667, 0.2345], ["C", 0.3333, 0.0, 0.2345], ["C", 0.1667, 0.1667, 0.2345], ["C", 0.3333, 0.5, 0.2345], ["C", 0.5, 0.8333, 0.2345], ["C", 0.5, 0.3333, 0.2345], ["C", 0.6667, 0.6667, 0.2345], ["C", 0.8333, 0.0, 0.2345], ["C", 0.6667, 0.1667, 0.2345], ["C", 0.8333, 0.5, 0.2345], ["C", 0.0, 0.8333, 0.2345], ["C", 0.0, 0.3333, 0.2345], ["H", 0.1667, 0.6667, 0.258], ["H", 0.3333, 0.0, 0.258], ["H", 0.1667, 0.1667, 0.258], ["H", 0.3333, 0.5, 0.258], ["H", 0.5, 0.8333, 0.258], ["H", 0.5, 0.3333, 0.258], ["H", 0.6667, 0.6667, 0.258], ["H", 0.8333, 0.0, 0.258], ["H", 0.6667, 0.1667, 0.258], ["H", 0.8333, 0.5, 0.258], ["H", 0.0, 0.8333, 0.258], ["H", 0.0, 0.3333, 0.258], ["O", 0.3749, 0.322, 0.926], ["O", 0.1417, 0.3286, 0.9646], ["O", 0.5202, 0.5871, 0.7698], ["O", 0.3034, 0.9303, 0.7932], ["N", 0.1001, 0.7706, 0.6399], ["O", 0.999, 0.9974, 0.6362], ["O", 0.2532, 0.621, 0.7977], ["B", 0.7402, 0.4559, 0.6607], ["B", 0.6867, 0.6289, 0.9466], ["O", 0.4966, 0.362, 0.7852], ["B", 0.577, 0.914, 0.9508], ["O", 0.3241, 0.8174, 0.924], ["B", 0.8092, 0.7721, 0.9033], ["O", 0.0978, 0.7687, 0.8159], ["O", 0.5479, 0.9935, 0.7114], ["O", 0.0956, 0.6265, 0.7374], ["B", 0.2399, 0.5279, 0.8183], ["O", 0.5776, 0.9007, 0.921], ["O", 0.1573, 0.0627, 0.8318], ["B", 0.2261, 0.3869, 0.8452], ["B", 0.8616, 0.406, 0.7984], ["B", 0.5487, 0.5124, 0.79], ["B", 0.3926, 0.5607, 0.6481], ["B", 0.6347, 0.454, 0.7092], ["O", 0.6503, 0.8209, 0.6367], ["Sc", 0.6454, 0.3117, 0.7644], ["O", 0.932, 0.6409, 0.8704], ["B", 0.0576, 0.3798, 0.6474], ["O", 0.944, 0.1506, 0.7721], ["O", 0.399, 0.8489, 0.7534], ["O", 0.6928, 0.3599, 0.6369], ["O", 0.8888, 0.5535, 0.665], ["O", 0.9809, 0.9745, 0.7307], ["O", 0.8225, 0.9192, 0.6752], ["B", 0.3131, 0.8053, 0.8633], ["B", 0.8337, 0.4087, 0.949], ["B", 0.2945, 0.1869, 0.9363], ["B", 0.7335, 0.7421, 0.811], ["B", 0.9264, 0.848, 0.9505], ["O", 0.6955, 0.6576, 0.9168], ["O", 0.9215, 0.3405, 0.8752], ["O", 0.1937, 0.0805, 0.9179], ["Sc", 0.8881, 0.6149, 0.8264], ["N", 0.1412, 0.4574, 0.8437], ["O", 0.8792, 0.8007, 0.8081], ["B", 0.2405, 0.8187, 0.8144], ["B", 0.4602, 0.6375, 0.6966], ["O", 0.0321, 0.3434, 0.9226], ["B", 0.0029, 0.8627, 0.7302], ["N", 0.8238, 0.7069, 0.9631], ["N", 0.9415, 0.8671, 0.9192], ["O", 0.47, 0.5057, 0.6345], ["O", 0.2724, 0.7895, 0.6824], ["B", 0.0548, 0.6607, 0.8821], ["B", 0.586, 0.0982, 0.6906], ["B", 0.9601, 0.9998, 0.6644], ["O", 0.7522, 0.073, 0.8066], ["O", 0.9993, 0.9749, 0.966], ["N", 0.5432, 0.5313, 0.9587], ["O", 0.7911, 0.8162, 0.876], ["B", 0.0621, 0.992, 0.9066], ["N", 0.5184, 0.0869, 0.7605], ["O", 0.3676, 0.5383, 0.6773], ["O", 0.6427, 0.4548, 0.679], ["B", 0.8433, 0.1683, 0.7865], ["O", 0.0328, 0.4784, 0.6332], ["B", 0.9442, 0.6723, 0.6478], ["O", 0.4841, 0.1279, 0.6791], ["O", 0.8247, 0.2851, 0.7799], ["O", 0.3435, 0.643, 0.6342], ["B", 0.9876, 0.4046, 0.8488], ["O", 0.0629, 0.087, 0.6839], ["B", 0.9493, 0.4006, 0.903], ["O", 0.9736, 0.3121, 0.6713], ["B", 0.4482, 0.8516, 0.9075], ["B", 0.3339, 0.8728, 0.952], ["B", 0.03, 0.095, 0.7128], ["O", 0.9931, 0.7609, 0.7105], ["O", 0.6495, 0.5898, 0.812], ["O", 0.3154, 0.1505, 0.9639], ["O", 0.7048, 0.3545, 0.9641], ["O", 0.1257, 0.394, 0.7613], ["O", 0.4329, 0.8254, 0.8788], ["B", 0.8892, 0.9453, 0.8649], ["B", 0.5004, 0.9825, 0.7386], ["O", 0.6626, 0.8754, 0.9662], ["B", 0.0529, 0.7185, 0.7339], ["O", 0.8288, 0.3818, 0.9205], ["O", 0.9704, 0.4878, 0.9643], ["O", 0.6733, 0.8268, 0.8163], ["O", 0.7263, 0.1671, 0.6821], ["B", 0.1468, 0.1304, 0.8542], ["O", 0.337, 0.823, 0.8344], ["O", 0.0337, 0.0235, 0.8774], ["O", 0.3792, 0.5396, 0.92], ["O", 0.868, 0.0184, 0.8435], ["O", 0.8382, 0.6876, 0.6335], ["O", 0.187, 0.7816, 0.8755], ["O", 0.3273, 0.4602, 0.8233], ["O", 0.3134, 0.6541, 0.9666], ["O", 0.8173, 0.1539, 0.6354], ["B", 0.3547, 0.2825, 0.7653], ["O", 0.2496, 0.1509, 0.7723], ["O", 0.0483, 0.2185, 0.724], ["O", 0.879, 0.1913, 0.9634], ["O", 0.8121, 0.4917, 0.7864], ["O", 0.5969, 0.5457, 0.722], ["O", 0.0643, 0.5628, 0.9017], ["O", 0.585, 0.7579, 0.6875], ["B", 0.4423, 0.0998, 0.6508], ["Sc", 0.217, 0.5602, 0.9303], ["B", 0.6837, 0.829, 0.666], ["B", 0.8363, 0.2117, 0.6632], ["B", 0.4056, 0.959, 0.7726], ["B", 0.0442, 0.2594, 0.7526], ["O", 0.3681, 0.3696, 0.7428], ["N", 0.4791, 0.958, 0.9639], ["B", 0.0099, 0.2825, 0.9498], ["B", 0.4793, 0.5239, 0.7405], ["O", 0.3601, 0.1511, 0.6375], ["O", 0.2046, 0.8431, 0.9649], ["Sc", 0.1077, 0.9544, 0.7942], ["O", 0.6647, 0.3636, 0.7242], ["O", 0.1498, 0.3386, 0.6353], ["O", 0.2015, 0.2692, 0.8619], ["O", 0.4176, 0.6097, 0.726], ["B", 0.4311, 0.4654, 0.9343], ["B", 0.1931, 0.7775, 0.6622], ["N", 0.9091, 0.4299, 0.827], ["B", 0.7616, 0.9696, 0.8219], ["O", 0.0571, 0.8259, 0.755], ["O", 0.4851, 0.0135, 0.6358], ["Sc", 0.2536, 0.6018, 0.7541]]}, "definitions": "The barrier for holes is the channel's valence edge less the insulator's, and that for electrons is the insulator's conduction edge less the channel's. By our own rule, the glass's valence edge passes over one filled level for every 20 anions, which in oxides usually puts it 0.2 to 0.7 eV under the highest, and with nitrogen can put it further. Its conduction edge passes over up to as many empty levels that are spread over fewer than ten atoms.", "run_times": ["r²SCAN and HSE06 on the channel's crystal (8 atoms): 8 s on 16 vCPUs (Intel Xeon).", "melt, quench and vibrations of the glass with PET-MAD, 6 runs (131 atoms): 1,774 to 3,692 s each on 4 vCPUs (AMD EPYC, Intel Xeon).", "r²SCAN relaxation of the glass in the DFT code, 6 runs (131 atoms): 337 to 833 s each on 16 vCPUs (AMD EPYC, Intel Xeon).", "levels of the glass in the DFT code, once with HSE06 and twice with dielectric-dependent PBE0, 6 runs (131 atoms): 321 to 393 s each on 16 vCPUs (AMD EPYC, Intel Xeon).", "melt and quench of the insulator on the channel with PET-MAD, 10 runs (301 atoms): 750 to 4,580 s each on 16 vCPUs (AMD EPYC, Intel Xeon).", "r²SCAN relaxation of the stack in the DFT code, 10 runs (397 atoms): 184 to 503 s each on 16 vCPUs (AMD EPYC, Intel Xeon)."]}